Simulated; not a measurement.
{"formula": "GdInBr6", "space_group": "C2", "property": "magnetic ordering temperature, exchange couplings and magnons", "method": {"name": "r²SCAN+rVV10 fit to collinear orders' energies, with a classical Monte Carlo", "program": "The DFT code and UppASD 6.0.2", "known_error": "Our tests had too few crystals with such spins to give its error."}, "notes": ["These values belong to the calculated collinear order, which may well not be the real one, and another order would have others.", "The couplings are from the energies of collinear orders, with the relaxed crystal held. 16 runs were made, in cells of up to 32 atoms. The k-meshes have 12 to 24 points.", "The remaining notes are on the crystal's structure and ground state.", "The gap of a halide in r²SCAN+rVV10 is typically 25 to 35% too narrow, by our tests.", "r²SCAN+rVV10 can choose the wrong magnetic order, or give one to a crystal that really has none."], "caution": "The crystal's structure or ground state is in some doubt; see the notes after the results.", "structure": {"cell": {"a": 6.927, "b": 11.995, "c": 6.739, "beta": 109.8}, "sites": [["Gd", "2a", 0, 0, 0], ["In", "2a", 0, 0.3323, 0], ["Br", "4c", 0.2347, 0.1733, 0.2526], ["Br", "4c", 0.2358, 0.3341, 0.7551], ["Br", "4c", 0.257, 0.9896, 0.7513]], "relaxed_in": "r²SCAN+rVV10", "starting_structure": "a calculated one from the Open Quantum Materials Database"}, "values": {"curie_temperature_K": null}, "ground_state": {"method": "r²SCAN+rVV10", "program": "dft", "energy_above_hull_meV_per_atom": 28, "magnetic_order": "ferromagnetic", "kind_of_order_is_decided_in_this_method": false}, "notes_on_the_results": {"notes": ["They are fitted to E = −Σ J e·e over pairs of unit vectors, so a positive J favours parallel spins. There are 5 couplings, out to 8.8 Å, which take in those of longer bonds. Of the couplings, 1 is too small to tell from none, and taken as none. The fit misses the energies by 0.00 meV per spin, where those energies span 0.02 meV per spin. The spins are Gd 7.0 μB, by the orders' net moments.", "No coupling reaches 0.01 meV, so its spins are as good as free, and there are no values.", "The remaining notes are on the crystal's structure and ground state.", "The magnetic order is undecided, since the lowest states are too close to rank with confidence."]}, "run_times": {"this_property": ["r²SCAN+rVV10 single point, 14 runs (spin-polarised): from 7 s (16 atoms, 24 k-points) to 23 s (32 atoms, 12 k-points) on 16 vCPUs, summing to 3.2 min.", "r²SCAN+rVV10 single point, 2 runs (16 atoms, 18 k-points, spin-polarised): 30 to 31 s each on 4 vCPUs (Intel Xeon).", "Together these used 55 vCPU-minutes."]}}